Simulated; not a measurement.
{"formula": "VPt6Ga", "space_group": "P4/mmm", "property": "Bader charges", "method": {"name": "r²SCAN, with Bader's analysis of the density", "program": "our DFT code", "known_error": "In our tests on over 100 crystals, our DFT code's and VASP's mean charges of an element differed by 0.01 e in the median, and by about 0.3 e at most, in perchlorates, where our DFT code's match a calculation with all the electrons."}, "notes": ["A Bader charge is not an oxidation state: in a salt it's usually smaller, and in an alloy it also counts how the atoms share the space.", "Our own script averages the atoms' charges, and gives any maximum of the density on a bond between two like atoms of a non-metal or metalloid to those atoms.", "Electrons between the atoms, as in an electride, count as an atom's unless the density has a maximum there.", "The values leave out spin–orbit coupling.", "The remaining notes are on the crystal's structure and ground state.", "r²SCAN can give a metal moments that are too large, or that the real one lacks, and can choose the wrong order."], "caution": "The crystal's structure or ground state is in some doubt; see the notes after the results.", "values": {"mean_charges_e": {"V": 1.45, "Pt": -0.4, "Ga": 0.96}, "mean_basin_volumes_Å3": {"V": 9.0, "Pt": 16.6, "Ga": 10.5}}, "structure": {"cell": {"a": 3.9, "c": 7.811}, "sites": [["V", "1a", 0, 0, 0], ["Pt", "1c", 0.5, 0.5, 0], ["Pt", "1d", 0.5, 0.5, 0.5], ["Pt", "4i", 0, 0.5, 0.2453], ["Ga", "1b", 0, 0, 0.5]], "relaxed_in": "r²SCAN", "starting_structure": "a calculated one, made by putting other elements into a structure from the Materials Project or the Crystallography Open Database and relaxing it with the learned potential PET-OMat"}, "ground_state": {"method": "r²SCAN", "program": "our DFT code", "energy_above_hull_meV_per_atom": 0, "magnetic_order": "antiferromagnetic", "kind_of_order_is_decided_in_this_method": false}, "notes_on_the_results": {"notes": ["The remaining notes are on the crystal's structure and ground state.", "The magnetic order is undecided, since the lowest states are too close to rank with confidence."]}, "run_times": {"this_property": ["Our DFT code, r²SCAN single point with Bader charges (16 atoms, 392 k-points, spin-polarised): 40 s on 16 vCPUs (AMD EPYC)."]}}